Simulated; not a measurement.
{"formula": "Cs6PtCl2", "space_group": "Pnnm", "property": "electric field gradients and quadrupole couplings", "method": {"name": "r²SCAN+rVV10", "program": "dft", "known_error": "In our tests on 74 crystals, 83 quadrupole couplings of various elements lay typically 10% from the measured ones, and within 25% four times in five, though small ones can be far off."}, "notes": ["The gradients are for atoms at rest. Vzz is the tensor's principal value of largest size. A coupling is the size of eQVzz/h, for the isotope's tabulated quadrupole moment Q (Stone, IAEA, INDC(NDS)-0833, 2021). A site's number counts its element's sites in the structure's order.", "Spin–orbit coupling is left out, which can move the gradients at and beside Pt. In our tests it moved some heavy elements' by next to nothing, and Bi's in Bi₂Se₃ by over half."], "caution": "Some of these results are doubtful; see the notes after them.", "values": {"sites": {"Cs1": {"Vzz_1e21_V_per_m2": -4.46, "asymmetry": 0.03, "isotope": "133Cs", "quadrupole_coupling_size_MHz": 0.37, "highest_NQR_line_MHz": 0.079}, "Cs2": {"Vzz_1e21_V_per_m2": -7.41, "asymmetry": 0.88, "isotope": "133Cs", "quadrupole_coupling_size_MHz": 0.615, "highest_NQR_line_MHz": 0.121}, "Pt": {"Vzz_1e21_V_per_m2": null}, "Cl": {"Vzz_1e21_V_per_m2": -0.16, "asymmetry": 0.3, "Vzz_axis": "at 52° to its shortest bond (to Cs)", "isotope": "35Cl", "quadrupole_coupling_size_MHz": 0.324, "highest_NQR_line_MHz": 0.164}}}, "structure": {"cell": {"a": 8.645, "b": 8.595, "c": 14.091}, "sites": [["Cs", "4g", 0.2019, 0.3303, 0], ["Cs", "8h", 0.2233, 0.8335, 0.1658], ["Pt", "2a", 0, 0, 0], ["Cl", "4f", 0, 0.5, 0.1862]], "relaxed_in": "r²SCAN+rVV10", "starting_structure": "a calculated one from the Alexandria database"}, "ground_state": {"method": "r²SCAN+rVV10", "program": "dft", "energy_above_hull_meV_per_atom": 86, "magnetic_order": "none"}, "notes_on_the_results": {"notes": ["In 10²¹ V/m², Vzz comes out as −2.36 (asymmetry 0.01) at Pt. That isn't given as a value, since it's what is left of large parts that cancel, on which our codes have disagreed.", "By Löwdin's projections, Cl's p orbital along the axis of Vzz holds 1.83 electrons, and the two across it 1.83 each on average. These counts move charge from anions to cations, so they compare only between sites with like neighbours, and to about 0.03 electron. In our tests an imbalance of under 0.2 electron followed the gradient poorly.", "At Cs1 and Cs2, a coarser mesh of k-points may change the gradient by up to a quarter, or by 0.04 × 10²¹ V/m² where it is small.", "Where the asymmetry is near 1, Vzz's sign and axis say little.", "The remaining notes are on the crystal's structure and ground state.", "The ground state's bands, in r²SCAN+rVV10, touch or overlap only slightly, and that functional can close a real gap."]}, "run_times": {"this_property": ["r²SCAN+rVV10 single point with electric field gradients, 2 runs (18 atoms): 23 s (90 k-points) and 25 s (192 k-points) on 16 vCPUs.", "r²SCAN+rVV10 single point (18 atoms, 90 k-points): 75 s on 16 vCPUs (Intel Xeon).", "Together these used 33 vCPU-minutes."]}}